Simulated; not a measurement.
{"formula": "AgBi2Se3F", "space_group": "P2_1/m", "property": "refractive index and optical absorption", "method": {"name": "r²SCAN with spin–orbit coupling, by independent particles, with the shift that would give HSE06's gap without the coupling, and without excitons, local fields or phonons", "program": "dft", "known_error": "In our tests it missed 15 measured gaps of compounds of Tl, Pb or Bi by 0.4 eV on average, mostly too low, and eight refractive indices were 4% too high."}, "notes": ["Each transition is smeared by 0.1 eV, which limits how well an onset is placed.", "The remaining notes are on the crystal's structure and ground state.", "The ground state's two gaps alone don't show whether spin–orbit coupling has inverted the bands.", "r²SCAN puts Cu's and Ag's filled d levels too high, so such a compound's gap is typically 0.6 to 1.1 eV too narrow, and can close.", "With spin–orbit coupling a gap in r²SCAN is usually too narrow, unless the bands are inverted, so it needn't be nearer the real one than the gap without."], "caution": "The crystal's structure or ground state is in some doubt; see the notes after the results.", "structure": {"cell": {"a": 6.891, "b": 4.184, "c": 12.413, "beta": 104.92}, "sites": [["Ag", "2e", -0.0389, 0.25, 0.3668], ["Bi", "2e", 0.2254, 0.25, 0.9384], ["Bi", "2e", 0.4481, 0.25, 0.3461], ["Se", "2e", 0.0752, 0.25, 0.1481], ["Se", "2e", 0.3115, 0.25, 0.7233], ["Se", "2e", 0.7596, 0.25, 0.5522], ["F", "2e", 0.609, 0.25, 1.0165]], "relaxed_in": "r²SCAN", "starting_structure": "a calculated one from the Open Quantum Materials Database"}, "values": {"refractive_index_at_long_wavelengths": 4.07, "electronic_permittivity": 16.6, "refractive_index_at_589_nm": 4.27, "refractive_index_at_589_nm_by_polarisation": {"at 17° from c": 4.4, "along b": 3.95, "at 32° from a": 4.52}, "birefringence_at_long_wavelengths": 0.873, "birefringence_at_589_nm": 0.573, "abbe_number": null, "onset_of_direct_absorption_at_1_per_μm_eV": 0.98, "onset_above_band_gap_eV": 0.31, "onset_of_direct_absorption_at_10_per_μm_eV": 1.27, "direct_absorption_at_589_nm_per_μm": 44, "efficiency_of_an_ideal_solar_cell_0.5_μm_thick_by_direct_absorption_percent": 17.9}, "ground_state": {"method": "r²SCAN", "program": "dft", "energy_above_hull_meV_per_atom": 56, "magnetic_order": "none"}, "notes_on_the_results": {"notes": ["Every transition is moved up by 0.28 eV, which without the coupling would make the least direct gap 1.46 eV, as in HSE06. The coupling narrows r²SCAN's least direct gap by 0.57 eV, to 0.61 eV, which the shift makes 0.89 eV. It narrows r²SCAN's band gap by 0.51 eV, and the same change turns the 1.19 eV in HSE06 into 0.67 eV.", "Some polarisation reaches 1 per μm at 0.91 eV, and at 1.14 eV all of them do, a spread of 0.22 eV. The first polarisation lies at 10° from c and the last at 29° from a, 86° apart.", "Up to 8 eV, the mean ε₂, smoothed by 0.1 eV, has a peak of 18 at 2.2 eV.", "Light of 589 nm lies above the direct gap, so the index there is the real part of a complex one, which we haven't tested and which can change fast with the wavelength. The mean index doesn't rise from 656 nm to 486, where it is 4.25 and 3.49, so it has no Abbe number.", "Sunlight (AM1.5G) offers 61.1 mA/cm² above the band gap of 0.67 eV, of which a film 500 nm thick on a mirror, with no reflection at its front, absorbs 49.6 by direct transitions. With only the radiative loss of a perfect absorber with that gap, a film's efficiency would be 17.9%.", "Without the coupling, by the same functional and shift, absorption would reach 1 per μm at 1.58 eV, which is 0.39 eV above its band gap of 1.19 eV; the spread between polarisations would be 0.25 eV; at 589 nm the absorption would be 31 per μm and the index 4.75; a film's efficiency would be 22.2%.", "The remaining notes are on the crystal's structure and ground state.", "The crystal's relaxation moved far from the starting structure."]}, "run_times": {"this_property": ["HSE06 single point with band energies (14 atoms, 50 k-points, bands at 12 k-points): 55 s on 16 vCPUs (AMD EPYC).", "HSE06 single point (14 atoms, 50 k-points): 40 s on 16 vCPUs (AMD EPYC).", "r²SCAN+SOC single point with band energies (14 atoms, 48 k-points, with a search for the band edges over many further k-points): 28 s on 16 vCPUs (AMD EPYC).", "r²SCAN+SOC ground state and band symmetries (14 atoms, 48 k-points): 2.7 min on 16 vCPUs (AMD EPYC).", "r²SCAN+SOC single point with independent-particle optics (14 atoms, 80 k-points, 640-point k-mesh for the optics, 336 bands): 10 min on 16 vCPUs (AMD EPYC).", "r²SCAN single point with independent-particle optics (14 atoms, 80 k-points, 640-point k-mesh for the optics, 168 bands): 86 s on 16 vCPUs (AMD EPYC).", "r²SCAN single point with independent-particle optics (14 atoms, 100 k-points, 50-point k-mesh for the optics, 168 bands, k·p interpolation between the k-points): 2.1 min on 4 vCPUs (AMD EPYC).", "Together these used 4.5 vCPU-hours."]}}